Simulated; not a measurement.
{"formula": "CdAlIO6", "space_group": "P-31c", "property": "spin–orbit splittings at the band edges", "method": {"name": "r²SCAN with spin–orbit coupling", "program": "dft", "known_error": "In our tests on 11 semiconductors with no atom heavier than tellurium, r²SCAN's split-off energies were typically 5% under the measured ones (in Carrier and Wei, arXiv:cond-mat/0403409), while its gaps are usually too narrow, and its spin splittings have had only one test against measurement (Sakano et al., arXiv:1205.3005)."}, "notes": ["The bands, and so the gap, were made self-consistent with spin–orbit coupling, with no atom moved.", "The crystal has an inversion, which with time reversal keeps every level twofold, so no band's spins are split.", "The remaining notes are on the crystal's structure and ground state.", "The gap in r²SCAN is typically 20 to 30% too narrow, by our tests."], "values": {"r²SCAN_gap_without_the_coupling_eV": 2.77, "r²SCAN_gap_with_the_coupling_eV": 2.78, "valence_top_at": "M", "conduction_bottom_at": "Γ", "valence_spin_splitting_meV": 0, "valence_spin_splitting_coefficient_α_eV_Å": 0, "conduction_spin_splitting_meV": 0, "conduction_spin_splitting_coefficient_α_eV_Å": 0}, "structure": {"cell": {"a": 5.004, "c": 9.73}, "sites": [["Cd", "2b", 0, 0, 0], ["Al", "2c", "1/3", "2/3", 0.25], ["I", "2d", "2/3", "1/3", 0.25], ["O", "12i", 0.0034, 0.3732, 0.643]], "relaxed_in": "r²SCAN", "starting_structure": "a calculated one from the Alexandria database"}, "ground_state": {"method": "r²SCAN", "program": "dft", "energy_above_hull_meV_per_atom": 0, "magnetic_order": "none"}, "notes_on_the_results": {"notes": ["Without the coupling, neither edge is a threefold level that lies clear of the other bands, so no split-off energy is given."]}, "run_times": {"this_property": ["r²SCAN+SOC single point with band energies (18 atoms, 48 k-points, with a search for the band edges over many further k-points): 12 s on 16 vCPUs (AMD EPYC)."]}}